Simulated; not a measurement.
{"formula": "Zr3Ni2Si4", "space_group": "C2/m", "property": "orbital make-up of the electronic states", "method": {"name": "r²SCAN, with Löwdin's projections of the states", "program": "our DFT code", "known_error": "In our tests on 61 crystals, our DFT code and VASP agreed within 0.05 eV on a centre and 1 point on a share nine times in ten, but another choice of orbitals often changes a share by 10 to 60% of itself, and typically moves a centre by 0.1 eV, or by 0.3 for an early metal's d and 0.7 for a metal's p."}, "notes": ["Our DFT code projects the states on free atoms' orbitals, made orthogonal by Löwdin's method, and our own script averages over energy, so counts and shares are approximate.", "A shell's centre is the mean energy of the middle 80% of its filled states, over all its element's atoms, and its marks are the means around their 10% and 90% points. Its count includes its share of the bonds, so a formally empty shell has one too.", "Energies are from the Fermi level, and states are counted down to −12 eV, or −17 for Zr 4d and Si 3p. A shell may have gaps between its marks, so its centre is a mean and needn't be a level. Weight in a distant band can pull a mark far out, and the centre too.", "Densities of states are of both spins, and are converged to about 5%, except beside narrow peaks and in dips. Those at the Fermi level are averaged over about 0.1 eV, so beside a steep edge they take in its tail.", "The rest of the states lies in shells that aren't named, such as most elements' outer s, or in no orbital, as between the atoms. Most metals' empty p shells aren't projected on, so their neighbours' counts and shares take in part of that weight."], "values": {"filled_shells": {"Zr 4d": {"electrons_per_atom": 3.2, "centre_eV": -2.63, "lower_mark_eV": -7.1, "upper_mark_eV": -0.5}, "Ni 3d": {"electrons_per_atom": 8.9, "centre_eV": -2.55, "lower_mark_eV": -4.0, "upper_mark_eV": -1.0}, "Si 3p": {"electrons_per_atom": 3.0, "centre_eV": -3.92, "lower_mark_eV": -7.2, "upper_mark_eV": -1.4}}, "states_at_the_fermi_level_per_eV_per_atom": 0.36, "mean_states_per_eV_per_atom_in_ranges_from_the_fermi_level": {"−1.5 to 0 eV": 0.61, "−0.3 to 0 eV": 0.38, "0 to 0.3 eV": 0.36, "0 to 1.5 eV": 0.39}, "shares_at_the_fermi_level_percent": {"Zr 4d": 61, "Ni 3d": 19, "Si 3p": 12, "the rest": 8}, "states_at_the_fermi_level_per_eV_per_atom_of_its_element": {"Zr 4d": 0.66, "Ni 3d": 0.31, "Si 3p": 0.097}}, "structure": {"cell": {"a": 9.692, "b": 3.919, "c": 7.666, "beta": 108.53}, "sites": [["Zr", "2a", 0, 0, 0], ["Zr", "4i", 0.3715, 0, 0.306], ["Ni", "4i", 0.3306, 0, 0.6672], ["Si", "4i", 0.0967, 0, 0.4178], ["Si", "4i", 0.2803, 0, 0.9305]], "relaxed_in": "r²SCAN", "starting_structure": "a calculated one from the Alexandria database"}, "ground_state": {"method": "r²SCAN", "program": "our DFT code", "energy_above_hull_meV_per_atom": 27, "magnetic_order": "none"}, "notes_on_the_results": {"notes": ["Within 1.5 eV of the Fermi level the density of states, per eV and atom and averaged over about 0.1 eV, is highest (0.87) at −1.15 eV. Within 1.5 eV of the Fermi level it is lowest (0.22) at +0.60 eV."]}, "run_times": {"this_property": ["Our DFT code, r²SCAN single point with density of states (9 atoms, 500 k-points, 2,916-point k-mesh for the density of states): 36 s on 16 vCPUs (AMD EPYC)."]}}